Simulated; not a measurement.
{"formula": "Sr4AgSn", "space_group": "C2/c", "property": "electric field gradients and quadrupole couplings", "method": {"name": "r²SCAN", "program": "dft", "known_error": "In our tests on 74 crystals, 83 quadrupole couplings of various elements lay typically 10% from the measured ones, and within 25% four times in five, though small ones can be far off."}, "notes": ["The gradients are for atoms at rest. Vzz is the tensor's principal value of largest size. A coupling is the size of eQVzz/h, for the isotope's tabulated quadrupole moment Q (Stone, IAEA, INDC(NDS)-0833, 2021). A site's number counts its element's sites in the structure's order.", "Spin–orbit coupling is left out, which can move the gradients at and beside Sn. In our tests it moved some heavy elements' by next to nothing, and Bi's in Bi₂Se₃ by over half."], "caution": "Some of these results are doubtful; see the notes after them.", "structure": {"cell": {"a": 10.458, "b": 15.226, "c": 7.521, "beta": 125.7}, "sites": [["Sr", "8f", 0.127, 0.1853, 0.1003], ["Sr", "8f", 0.2005, 0.4456, 0.2678], ["Ag", "4e", 0, 0.0017, 0.25], ["Sn", "4e", 0, 0.6335, 0.25]], "relaxed_in": "r²SCAN", "starting_structure": "a calculated one from the Alexandria database"}, "values": {"sites": {"Sr1": {"Vzz_1e21_V_per_m2": 3.7, "asymmetry": 0.56, "Vzz_axis": "towards a neighbouring Ag", "isotope": "87Sr", "quadrupole_coupling_size_MHz": 27.3, "highest_NQR_line_MHz": 4.43}, "Sr2": {"Vzz_1e21_V_per_m2": 5.4, "asymmetry": 0.72, "Vzz_axis": "at 83° to its shortest bond (to Ag)", "isotope": "87Sr", "quadrupole_coupling_size_MHz": 39.8, "highest_NQR_line_MHz": 6.35}, "Ag": {"Vzz_1e21_V_per_m2": 8.82, "asymmetry": 0.04}, "Sn": {"Vzz_1e21_V_per_m2": 7.63, "asymmetry": 0.02}}}, "ground_state": {"method": "r²SCAN", "program": "dft", "energy_above_hull_meV_per_atom": 85, "magnetic_order": "none"}, "notes_on_the_results": {"notes": ["At Ag and Sn, a coarser mesh of k-points may change the gradient by up to a quarter, or by 0.04 × 10²¹ V/m² where it is small.", "The remaining notes are on the crystal's structure and ground state.", "No moments are counted, by the atomic spheres and the net moment, but the run that gives the ground state's energy is spin-polarised, which the real crystal may not be. Its spin density's absolute value adds up to 0.17 μB per atom. Other results here may be for a state without spin."]}, "run_times": {"this_property": ["r²SCAN single point with electric field gradients, 2 runs (12 atoms): 21 s (441 k-points) and 35 s (192 k-points) on 16 vCPUs."]}}